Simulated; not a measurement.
{"formula": "RbPt2S3", "space_group": "R-3m", "property": "band gap under pressure", "method": {"name": "r²SCAN, from cells of slightly less and more volume with the shape and atoms relaxed, at 0 K", "program": "dft", "known_error": "In our tests of r²SCAN on nine mostly stiff crystals without moments, the gap's dE/d ln V was on average 1.0 eV from the measured one and its dE/dP 7 meV per GPa, though a soft crystal's error per GPa can be many times that."}, "notes": ["The slopes leave out spin–orbit coupling, which can change them.", "The remaining notes are on the crystal's structure and ground state.", "The gap in r²SCAN is typically 20 to 30% too narrow, by our tests.", "With spin–orbit coupling a gap in r²SCAN is usually too narrow, so it needn't be nearer the real one than the gap without."], "caution": "Some of these results are doubtful; see the notes after them.", "values": {"gap_slope_with_pressure_meV_per_GPa": -26.7, "gap_slope_with_log_volume_eV": 0.84, "least_direct_gap_slope_with_log_volume_eV": 1.02, "hydrostatic_bulk_modulus_GPa": 31.6}, "structure": {"cell": {"a": 7.096, "c": 20.192}, "sites": [["Rb", "6c", 0, 0, 0.194], ["Pt", "3a", 0, 0, 0], ["Pt", "9e", 0.5, 0, 0], ["S", "18h", 0.1628, 0.8372, 0.6086]], "relaxed_in": "r²SCAN", "starting_structure": "a calculated one from the Materials Cloud three-dimensional crystals database, as copied in the data set Massive Atomic Diversity"}, "ground_state": {"method": "r²SCAN", "program": "dft", "energy_above_hull_meV_per_atom": 0, "band_gap_eV": 1.45, "band_gap_with_spin_orbit_eV": 1.35, "magnetic_order": "none"}, "notes_on_the_results": {"notes": ["With 2% less and more volume (steps of 0.02 in ln V), and the shape and atoms relaxed, the pressure changes by +0.67 and −0.60 GPa, which is a bulk modulus of 31.6 GPa. Each 1% of volume changes a by 0.15% and c by 0.71%.", "The r²SCAN gap changes by −19 meV when squeezed and by +15 meV when stretched, so dE/d ln V is 0.84 eV and dE/dP is −26.7 meV per GPa.", "The least direct gap changes by −23 meV when squeezed and by +18 meV when stretched, so its dE/d ln V is 1.02 eV and its dE/dP is −32.4 meV per GPa.", "A slope of under 1 eV in the volume is within the method's error, so even its sign is unsure."]}, "run_times": {"this_property": ["r²SCAN relaxation in a fixed cell, 5 runs (12 atoms, 162 k-points): from 8 s (2 steps) to 12 s (3 steps) on 16 vCPUs (AMD EPYC), summing to 47 s.", "r²SCAN single point with band energies, 3 runs (12 atoms, 50 k-points, bands at 16 k-points): 13 to 15 s each on 4 vCPUs, summing to 42 s.", "Together these used 15 vCPU-minutes."]}}